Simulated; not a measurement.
{"formula": "Tb3OsO7", "space_group": "Cmcm", "property": "a calculation that gave no result", "of": {"calculation": "the electrons' response", "settings": {"functional": "hse06"}}, "method": {"name": "the electrons' response in HSE06, for the crystal as relaxed in r²SCAN", "program": "our DFT code"}, "notes": ["The remaining notes are on the crystal's structure and ground state.", "Tb is calculated as trivalent, with its 4f electrons held in the core, so their moment and levels are left out. Its PAW file is pslibrary's, regenerated with an added f projector that was set by agreement with VASP.", "Tb's filled 4f level can really lie above the anions' bands, and narrow the gap greatly.", "With spin–orbit coupling a gap in r²SCAN is usually too narrow, so it needn't be nearer the real one than the gap without.", "The ground state's values with spin–orbit coupling are our DFT code's without it, plus the changes that VASP finds in r²SCAN, since our DFT code can't add it with our PAW files that hold 4f electrons in the core.", "The magnetic orders were compared without spin–orbit coupling, which is strong on Os, and can change which is lowest.", "r²SCAN can choose the wrong magnetic order, or give one to a crystal that really has none."], "caution": "The crystal's structure or ground state is in some doubt; see the notes after the results.", "structure": {"cell": {"a": 10.518, "b": 7.318, "c": 7.378}, "sites": [["Tb", "4a", 0, 0, 0], ["Tb", "8g", 0.2268, 0.2943, 0.25], ["Os", "4b", 0, 0.5, 0], ["O", "4c", 0, 0.4207, 0.25], ["O", "8g", 0.1329, 0.023, 0.25], ["O", "16h", 0.1274, 0.308, 0.5358]], "relaxed_in": "r²SCAN", "starting_structure": "a calculated one from the Materials Project"}, "ground_state": {"method": "r²SCAN", "program": "our DFT code", "energy_above_hull_meV_per_atom": 0, "magnetic_order_without_4f_moments": "antiferromagnetic"}, "notes_on_the_results": {"notes": ["It was stopped before it finished.", "The remaining notes are on the crystal's structure and ground state.", "The ground state's band edges weren't searched for again with spin–orbit coupling, so its gap with that may be too wide.", "Without a U, the gap in r²SCAN of a compound with moments on an open d shell can be several times too narrow."]}, "run_times": {"this_calculation": ["Our DFT code, HSE06 single point (44 atoms, 18 k-points, spin-polarised): 21 min on 16 vCPUs (AMD EPYC).", "Our DFT code, HSE06 DFPT permittivity and Born charges with their ground state, unfinished (44 atoms, 18 k-points, spin-polarised): 10 h on 32 vCPUs (AMD EPYC).", "Together these used 326 vCPU-hours."]}}